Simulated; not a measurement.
{"formula": "SrAu3Al4", "space_group": "P4/mmm", "property": "optical response and colour of a metal", "method": {"name": "r²SCAN", "program": "dft", "known_error": "In our tests on 21 metals, its reflectance near 633 nm missed the measured one by 4 percentage points in the median, but by 19 to 28 in copper, TiN and AuAl₂, and in an earlier test by 38 in VN."}, "notes": ["The spectrum is that of independent particles, without local fields or spin–orbit coupling. The free electrons' damping isn't calculated, but taken as 0.1 eV. The transitions between bands are smeared by 0.1 eV, and their lifetimes, which would smooth peaks and dips, are left out.", "A reflectance is a flat surface's at normal incidence, and the colour is that of its mirror reflection in daylight. They and ε are means over polarisations. The film is free-standing and has that mean ε, and the sunlight is AM1.5G. The sphere is far smaller than the wavelength, and a value for a range is a mean over photon energy. The dip is the lowest clear local minimum from 390 to 750 nm, and its place is only rough.", "r²SCAN puts the filled d bands of Au too high, so any transitions from them begin too low, in a true metal by some tenths of an eV.", "The lowest plasmon is taken as the first energy at which ε₁ rises through zero with an ε₂ under 2, or under 5 if that zero is sharp. The strongest peak of energy loss can lie far higher. Over 8 eV ε₁ often grazes zero, so the plasmon can be many eV wide, and another zero could have counted. Its energy hasn't been tested against measurement."], "structure": {"cell": {"a": 4.295, "c": 8.737}, "sites": [["Sr", "1a", 0, 0, 0], ["Au", "1b", 0, 0, 0.5], ["Au", "2h", 0.5, 0.5, 0.1647], ["Al", "4i", 0, 0.5, 0.3312]], "relaxed_in": "r²SCAN", "starting_structure": "a calculated one from the Alexandria database"}, "values": {"unscreened_plasma_energy_of_free_electrons_eV": 6.18, "least_unscreened_plasma_energy_over_polarisations_eV": 4.73, "polarisation_of_plasmon_and_onset": "across c", "lowest_plasmon_eV": 13.78, "interband_onset_eV": null, "reflectance_percent": {"450 nm": 34, "550 nm": 60, "633 nm": 74, "650 nm": 75}, "permittivity_at_633_nm": {"ε1": -12, "ε2": 9.6}, "dip_in_reflectance": {"wavelength_nm": 450, "reflectance_percent": 34}, "interband_ε2": {"0.5 eV": 45, "0.75 eV": 49, "1 eV": 27, "1.25 eV": 20, "1.5 eV": 18, "2 eV": 8.5, "3 eV": 13, "5 eV": 5.3}, "plasmonic_quality_−ε1/ε2_at_633_nm": 1.3, "colour_CIELAB": {"L*": 82, "a*": 5, "b*": 24, "C*": 25}, "sunlight_absorbed_by_an_opaque_piece_percent": 30, "daylight_through_a_10_nm_film_percent": 46, "width_of_hyperbolic_range_eV": 0.0, "absorption_of_a_small_sphere_in_water_um2_per_um3": {"400 to 700 nm": 26, "700 to 1350 nm": 3.3}, "mean_interband_ε2_from_800_to_2500_nm": 31}, "ground_state": {"method": "r²SCAN", "program": "dft", "energy_above_hull_meV_per_atom": 0, "magnetic_order": "none"}, "notes_on_the_results": {"notes": ["The free electrons' plasma energy is 6.18 eV (6.8 across c and 4.7 along c). The plasmon is given for light polarised across c, where the crystal conducts best. That polarisation's ε₁ first rises through zero at 2.51 eV, but with an ε₂ of 5.5 that is too damped to count as a plasmon. The lowest zero that is sharp, or has little loss, is the plasmon at 13.78 eV.", "Up to 8 eV, the mean ε₂ of the transitions between bands has a local peak of 13 at 3.1 eV. For light polarised across c, the ε₂ of the transitions between bands is already over 1 at 0.3 eV, the lowest energy that is looked at, so no onset is given. A clear window, in which it stays under 1 just above the plasmon, is looked for only where the plasmon lies under 5 eV.", "Between 0.5 and 5 eV, a small sphere of it in water absorbs with its most prominent peak at 2.36 eV, where its cross-section for each volume is 38 μm² per μm³ and ε is −2.5 + 5.2i for the polarisation that absorbs most. By 5 eV that cross-section has risen further, to 100. The sphere's plasmon needs ε₁ near −3.5 and a small ε₂.", "From 3.06 eV to 3.54 eV, ε₁ is negative for one polarisation and positive for another, and that is the widest of several such stretches. But to count as hyperbolic it has to be larger in size than ε₂ in both, and no such range is 0.05 eV wide. Within that stretch it comes nearest at 3.32 eV, where ε is −3.9 + 10i across c and 2.5 + 10i along c."]}, "run_times": {"this_property": ["r²SCAN single point with independent-particle optics (8 atoms, 384 k-points, 52 empty bands, k·p interpolation between the k-points): 3.7 min on 4 vCPUs (AMD EPYC)."]}}